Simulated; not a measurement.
{"formula": "Cu4SiP8", "space_group": "I4_1/a", "property": "vacancy", "of": {"defect": "P vacancy", "charge": 0}, "method": {"name": "r²SCAN supercell, relaxed in a fixed cell", "program": "dft", "known_error": "In 25 pure metals the vacancy's energy was 0.3 eV from the measured one on average and up to 1.1 eV off, and five vacancies other than O's in compounds with a gap were 0.2 to 1.1 eV too low; no alloy or metallic compound was checked, and of magnetic compounds only two oxides, whose O vacancies were 0.3 and 0.9 eV too high."}, "notes": ["Only the neutral defect was calculated, though in a crystal with a gap a charged one may cost less.", "An element's sites are numbered in the order in which the structure lists them.", "The remaining notes are on the crystal's structure and ground state.", "The gap in r²SCAN is typically 20 to 30% too narrow, by our tests."], "values": {"formation_energy_with_its_atom_put_in_its_element_eV": null, "element_as": null, "change_of_net_moment_muB": null}, "structure": {"origin_choice": 2, "cell": {"a": 12.182, "c": 5.7}, "sites": [["Cu", "16f", 0.0121, 0.0481, 0.6893], ["Si", "4a", 0, 0.25, 0.125], ["P", "16f", 0.0886, 0.1356, 0.3715], ["P", "16f", 0.1536, 0.4776, 0.1041]], "relaxed_in": "r²SCAN", "starting_structure": "a calculated one from the Materials Project"}, "ground_state": {"method": "r²SCAN", "program": "dft", "energy_above_hull_meV_per_atom": 8, "magnetic_order": "none"}, "notes_on_the_results": {"notes": ["Its energy isn't settled. One Cu lies 7.0 Å away, about as far as the supercell reaches, yet its bond to one P, which is 5.8 Å from the defect, goes from 2.58 to 3.12 Å. So the distortion may be that of the defect and its copies together, and a lone one's may differ. In a supercell of 78 atoms that repeats every 12.1 Å, the calculation gave 2.34 eV for the vacancy on P2, against black P (space group Cmce; measured enthalpies usually start from red P or else from white P, which lies higher). The cell's net moment changed by 0.99 μB. A lone vacancy's energy in this crystal may be very different, so nothing here counts as a value. A learned potential (PET-OMat) gave DFT its first guess."]}, "run_times": {"this_property": ["The learned potential PET-OMat, relaxations of a supercell with a vacancy (77 atoms, 2 defect positions): 57 s on 16 vCPUs (AMD EPYC).", "r²SCAN relaxation in a fixed cell, 9 runs (2×2×2 k-mesh): from 41 s (77 atoms, 8 steps) to 1.7 min (77 atoms, spin-polarised, 5 steps) on 16 vCPUs, summing to 11 min.", "r²SCAN single point, 11 runs (77 atoms, spin-polarised): from 44 s (2×2×2 k-mesh) to 1.8 min (16 k-points) on 16 vCPUs (AMD EPYC), summing to 11 min.", "r²SCAN single point, 2 runs (26 atoms): 11 s (48 k-points) and 12 s (24 k-points) on 4 vCPUs (AMD EPYC).", "Together these used 6.0 vCPU-hours.", "Its runs, timed or not, include those on the perfect crystal, but not any shared ones behind its element's energy."]}}